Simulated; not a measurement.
{"formula": "Sc2CrIr5B2", "space_group": "P4/mbm", "property": "relaxed structure and formation energy", "method": {"name": "r²SCAN", "program": "our DFT code", "known_error": "On magnetic metals in our tests, it missed measured formation enthalpies by 0.08 eV per atom and volumes by 2% on average. Its competing phases and elements may have used one too. Put on one zero, their energies agreed within 0.13 meV per atom in nine of ten, but about one magnetic run in fifty ended in another state."}, "notes": ["A learned potential took the relaxation's first steps, and DFT finished it. No distortion of lower symmetry was looked for, except any that an order of spins or orbitals brings, so the crystal may be unstable against one.", "The values with spin–orbit coupling rest on a further run, with no atom moved and the spins started along c. All the others leave it out. In our tests on six compounds, our DFT code and VASP differed by 0.01 eV per atom on average in the coupling's effect on the formation energy.", "The hull is built from a list of measured and predicted phases of these elements, in the same method. Most of those were relaxed by a learned potential and then loosely by DFT, which in a few left the potential's cell as it was.", "In our tests the cohesive energies of 22 transition metals missed by 0.4 eV per atom on average, and a compound carries its elements' errors in proportion.", "A label such as Ir1 counts that element's sites, in the structure's order.", "Our list of phases has no other structure of this formula, so none was compared.", "r²SCAN puts the magnetic metals Cr, Fe and Co too low in energy beside many of their compounds, so one that has been made can seem unstable, most of all where that element is among its competing phases. In our tests, the formation energies of CoSb, Co₂P, Zr₂Co, HfCo₂, FeGe, FeSi and Cr₃Si lay about 0.1 to 0.2 eV per atom above measured ones, but those of Pt's alloys with Cr or Fe (CrPt₃, FePt, FePt₃ and Fe₃Pt) lay about as far below.", "r²SCAN can give a metal moments that are too large, or that the real one lacks, and can choose the wrong order."], "caution": "Some of these results are doubtful; see the notes after them.", "values": {"formation_energy_eV_per_atom": -0.794, "energy_above_hull_meV_per_atom": 0, "cohesive_energy_eV_per_atom": 6.75, "band_gap_eV": 0.0, "states_at_fermi_level_per_eV_per_atom": 0.18, "unenhanced_sommerfeld_coefficient_mJ_per_K2_per_mol_of_atoms": 0.42, "density_g_per_cm3": 13.94, "volume_Å3_per_atom": 13.4, "magnetic_order": "antiferromagnetic", "kind_of_order_is_decided_in_this_method": true, "net_moment_μB_per_formula_unit": 0.0, "formation_energy_with_spin_orbit_eV_per_atom": -0.776, "band_gap_with_spin_orbit_eV": 0.0, "states_at_fermi_level_with_spin_orbit_per_eV_per_atom": 0.2, "dimensions_of_bonding": 3, "is_polar": false, "nearest_neighbours_Å": {"Ir–B": 2.19, "Cr–Ir": 2.63, "Sc–B": 2.66}, "neighbours": {"Sc": "3 B (1 at 2.66 and 2 at 2.86 Å), 10 Ir (2 at 2.80, 4 at 2.84 and 4 at 2.95 Å) and 2 Sc at 3.04 Å", "Cr": "8 Ir at 2.63 Å and 2 Cr at 3.04 Å", "Ir1": "4 B at 2.23 Å, 6 Ir (4 at 2.73 and 2 at 3.04 Å) and 4 Sc at 2.80 Å", "Ir2": "2 B at 2.19 Å (88° apart), 2 Cr at 2.63 Å, 6 Ir (1 at 2.73, 1 at 2.81 and 4 at 3.04 Å) and 4 Sc (2 at 2.84 and 2 at 2.95 Å)", "B": "6 Ir (4 at 2.19 and 2 at 2.23 Å) and 3 Sc (1 at 2.66 and 2 at 2.86 Å)"}, "shortest_distances_of_other_pairs_Å": {"Sc–Cr": 3.46}, "lowest_mixture_of_other_formulas": [{"formula": "Sc2Ir6B", "space_group": "Fm-3m", "share_of_atoms": 0.514, "formation_energy_eV_per_atom": -0.825, "structure_is_from": "OQMD"}, {"formula": "Sc3Ir5B2", "space_group": "P4/mbm", "share_of_atoms": 0.286, "formation_energy_eV_per_atom": -0.961, "structure_is_from": "the Materials Project"}, {"formula": "CrB", "space_group": "I4_1/amd", "share_of_atoms": 0.171, "formation_energy_eV_per_atom": -0.424, "structure_is_from": "the Materials Project"}, {"formula": "CrIr", "space_group": "Pmma", "share_of_atoms": 0.029, "formation_energy_eV_per_atom": -0.249, "structure_is_by_analogy": true}], "energy_above_that_mixture_meV_per_atom": -15}, "structure": {"cell": {"a": 9.386, "c": 3.042}, "sites": [["Sc", "4g", 0.1767, 0.6767, 0], ["Cr", "2a", 0, 0, 0], ["Ir", "2c", 0, 0.5, 0.5], ["Ir", "8j", 0.0705, 0.218, 0.5], ["B", "4g", 0.377, 0.877, 0]], "relaxed_in": "r²SCAN", "before_relaxation": {"source": "a calculated one from the Materials Cloud three-dimensional crystals database, as copied in the data set Massive Atomic Diversity", "space_group": "P4/mbm", "cell": {"a": 9.214, "c": 3.073}, "sites": [["Sc", "4g", 0.1766, 0.6766, 0], ["Cr", "2a", 0, 0, 0], ["Ir", "2c", 0, 0.5, 0.5], ["Ir", "8j", 0.0711, 0.2161, 0.5], ["B", "4g", 0.377, 0.877, 0]]}}, "notes_on_the_results": {"notes": ["The states at the Fermi level are averaged over about 0.1 eV. Its bands overlap so little that this average may be what gives it most of them, so they and the Sommerfeld coefficient are only rough.", "The formation energy is relative to hcp Sc (ferromagnetic in r²SCAN, unlike the real metal; the moments lower it by about 40 meV per atom), antiferromagnetic bcc Cr, fcc Ir and α-rhombohedral B.", "A non-collinear magnetic order, of which none was calculated, is likely to be lower.", "In its magnetic order, a distortion shifts atoms by up to 0.02 Å, which is averaged out in the structure that is given.", "It has no gap, as the valence and conduction bands overlap, by at least 0.12 eV.", "With spin–orbit coupling it has no gap, as the valence and conduction bands overlap by at least 0.10 eV. Without it there is none, as they overlap by at least 0.12 eV. The two overlaps come from different k-points, so a change in them needn't all be the coupling's."]}, "run_times": {"relaxation_and_ground_state": ["Our DFT code, r²SCAN single point, 2 runs (20 atoms): 11 s (162 k-points, light settings) and 14 s (32 k-points, spin-polarised) on 4 vCPUs (AMD EPYC).", "Our DFT code, r²SCAN single point, 17 runs (spin-polarised): from 10 s (20 atoms, 162 k-points, light settings) to 3.5 min (80 atoms, 96 k-points) on 16 vCPUs (AMD EPYC), summing to 13 min.", "Our DFT code, r²SCAN relaxation, 4 runs (spin-polarised): from 30 s (20 atoms, 144 k-points, 7 steps) to 3.3 min (80 atoms, 32 k-points, 6 steps) on 16 vCPUs (AMD EPYC), summing to 5.9 min.", "Our DFT code, r²SCAN single point with band energies, 3 runs (80 atoms, 96 k-points, spin-polarised): from 3.4 min (bands at 27 k-points) to 5.2 min (bands at 52 k-points) on 16 vCPUs (AMD EPYC), summing to 13 min.", "Our DFT code, r²SCAN single point with density of states (80 atoms, 3×3×3 k-mesh, 6×6×6 k-mesh for the density of states, spin-polarised): 2.8 min on 16 vCPUs (AMD EPYC).", "Our DFT code, r²SCAN+SOC single point with density of states (80 atoms, 3×3×3 k-mesh, 6×6×6 k-mesh for the density of states): 3.6 h on 16 vCPUs (AMD EPYC).", "Our DFT code, r²SCAN+SOC single point with band energies (80 atoms, 3×3×3 k-mesh, bands at 11 k-points): 3.6 h on 16 vCPUs (AMD EPYC).", "Together these used 124 vCPU-hours."]}}